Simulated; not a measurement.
{"formula": "BaSbTe3", "space_group": "P2_12_12_1", "property": "band gap", "method": {"name": "HSE06, without phonons or spin–orbit coupling, but for the values that name the coupling", "program": "dft", "known_error": "In our tests on 27 semiconductors to which it gave under 1 eV, HSE06 missed the measured gap by 0.2 eV on average."}, "notes": ["HSE06's band edges were sought on its k-mesh, at points where the ground state's bands lie at or near their edges, and where its own levels pointed to a narrower gap. So a place that symmetry doesn't fix is usually taken from those bands, and is only rough.", "The change that spin–orbit coupling makes to the gap is from HSE06 made self-consistent with it.", "In our tests on 16 gaps under 4 eV, HSE06 with the coupling was 0.2 eV narrower than measured on average, and it can be 1 eV narrower in an ionic crystal.", "Coordinates of k are in the reciprocal axes of the conventional cell."], "values": {"band_gap_eV": 0.66, "gap_type": "indirect", "valence_top_at": "near k = (0.35, 0, 0)", "conduction_bottom_at": "zone-boundary point k = (0, 0, 0.5)", "least_direct_gap_eV": 0.85, "least_direct_gap_at": "zone-boundary point k = (0, 0, 0.5)", "band_gap_with_spin_orbit_eV": 0.55, "least_direct_gap_with_spin_orbit_eV": 0.7}, "structure": {"cell": {"a": 4.582, "b": 17.072, "c": 18.172}, "sites": [["Ba", "4a", 0.234, 0.1045, 0.4047], ["Ba", "4a", 0.2397, 0.9591, 0.1671], ["Sb", "4a", 0.219, 0.2828, 0.8007], ["Sb", "4a", 0.2245, 0.3687, 0.0287], ["Te", "4a", 0.1935, 0.7111, 0.807], ["Te", "4a", 0.2066, 0.2364, 0.5595], ["Te", "4a", 0.223, 0.8228, 0.5927], ["Te", "4a", 0.237, 0.898, 0.3682], ["Te", "4a", 0.2369, 0.4342, 0.7319], ["Te", "4a", 0.2462, 0.4741, 0.4743]], "relaxed_in": "r²SCAN+rVV10", "starting_structure": "a measured one from the Crystallography Open Database"}, "ground_state": {"method": "r²SCAN+rVV10", "program": "dft", "energy_above_hull_meV_per_atom": 0, "band_gap_eV": 0.48, "band_gap_with_spin_orbit_eV": 0.39, "magnetic_order": "none"}, "run_times": {"this_property": ["HSE06 single point with band energies, 2 runs (40 atoms, 4 k-points): 2.2 min (bands at 3 k-points) and 4.8 min (bands at 10 k-points) on 32 vCPUs (AMD EPYC).", "HSE06+SOC single point with band energies (40 atoms, 4 k-points, bands at 3 k-points): 15 min on 32 vCPUs (AMD EPYC).", "Together these used 12 vCPU-hours."]}}